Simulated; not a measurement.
{"formula": "Sr2BN2Cl", "space_group": "Pnma", "property": "band gap under pressure", "method": {"name": "r²SCAN, from cells of slightly less and more volume with the shape and atoms relaxed, at 0 K", "program": "dft", "known_error": "In our tests of r²SCAN on nine mostly stiff crystals without moments, the gap's dE/d ln V was on average 1.0 eV from the measured one and its dE/dP 7 meV per GPa, though a soft crystal's error per GPa can be many times that."}, "notes": ["The remaining notes are on the crystal's structure and ground state.", "The gap in r²SCAN is typically 20 to 30% too narrow, by our tests."], "structure": {"cell": {"a": 12.43, "b": 4.177, "c": 9.222}, "sites": [["Sr", "4c", 0.0876, 0.25, 0.1171], ["Sr", "4c", 0.1703, 0.25, 0.5596], ["B", "4c", 0.3338, 0.25, 0.3285], ["N", "4c", 0.2856, 0.25, 0.199], ["N", "4c", 0.3773, 0.25, 0.4624], ["Cl", "4c", 0.4376, 0.25, 0.8549]], "relaxed_in": "r²SCAN", "starting_structure": "a measured one from the Crystallography Open Database"}, "values": {"gap_slope_with_pressure_meV_per_GPa": 67.7, "gap_slope_with_log_volume_eV": -3.85, "least_direct_gap_slope_with_log_volume_eV": -3.94, "hydrostatic_bulk_modulus_GPa": 56.9}, "ground_state": {"method": "r²SCAN", "program": "dft", "energy_above_hull_meV_per_atom": 0, "band_gap_eV": 3.22, "magnetic_order": "none"}, "notes_on_the_results": {"notes": ["With 2% less and more volume (steps of 0.02 in ln V), and the shape and atoms relaxed, the pressure changes by +1.19 and −1.08 GPa, which is a bulk modulus of 56.9 GPa. Each 1% of volume changes a by 0.34%, b by 0.40% and c by 0.26%.", "The r²SCAN gap changes by +77 meV when squeezed and by −77 meV when stretched, so dE/d ln V is −3.85 eV and dE/dP is 67.7 meV per GPa.", "The least direct gap changes by +79 meV when squeezed and by −78 meV when stretched, so its dE/d ln V is −3.94 eV and its dE/dP is 69.4 meV per GPa."]}, "run_times": {"this_property": ["r²SCAN relaxation in a fixed cell, 6 runs (24 atoms, 84 k-points): from 16 s (2 steps) to 36 s (5 steps) on 16 vCPUs (AMD EPYC), summing to 2.3 min.", "r²SCAN single point with band energies, 3 runs (24 atoms, 20 k-points): from 11 s (bands at 27 k-points) to 16 s (bands at 25 k-points) on 16 vCPUs (AMD EPYC), summing to 39 s.", "Together these used 47 vCPU-minutes."]}}